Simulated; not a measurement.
{"formula": "Cu4Ag3", "space_group": "I4/mmm", "property": "relaxed structure and formation energy", "method": {"name": "r²SCAN", "program": "dft", "known_error": "On alloys and other crystals with few anions or none in our tests, it missed measured formation enthalpies by 0.05 eV per atom and volumes by 1.5% on average. Its competing phases and elements may have used any of our builds. Put on one zero, their energies agreed within 0.13 meV per atom in nine of ten, but about one magnetic run in fifty ended in another state."}, "notes": ["A learned potential took the relaxation's first steps, and DFT finished it. No distortion of lower symmetry was looked for, except any that an order of spins or orbitals brings, so the crystal may be unstable against one.", "The hull is built from a list of measured and predicted phases of these elements, in the same method. Most of those were relaxed by a learned potential and then loosely by DFT, which in a few left the potential's cell as it was.", "In our tests the cohesive energies of 22 transition metals missed by 0.4 eV per atom on average, and a compound carries its elements' errors in proportion.", "The states at the Fermi level are averaged over about 0.1 eV.", "A label such as Cu1 counts that element's sites, in the structure's order.", "The formation energy is relative to fcc Cu and fcc Ag.", "Our list of phases has no other structure of this formula, so none was compared."], "values": {"formation_energy_eV_per_atom": 0.057, "energy_above_hull_meV_per_atom": 57, "cohesive_energy_eV_per_atom": 3.4, "band_gap_eV": 0.0, "states_at_fermi_level_per_eV_per_atom": 0.29, "unenhanced_sommerfeld_coefficient_mJ_per_K2_per_mol_of_atoms": 0.68, "density_g_per_cm3": 9.82, "volume_Å3_per_atom": 13.96, "magnetic_order": "none", "dimensions_of_bonding": 3, "is_polar": false, "nearest_neighbours_Å": {"Cu–Cu": 2.46, "Cu–Ag": 2.69, "Ag–Ag": 2.85}, "neighbours": {"Cu1": "9 Cu (4 at 2.46, 1 at 2.84 and 4 at 2.85 Å) and 4 Ag at 2.69 Å", "Cu2": "13 Cu (8 at 2.46, 1 at 2.84 and 4 at 2.85 Å)", "Ag1": "12 Ag (4 at 2.85 and 8 at 2.92 Å) [cuboctahedron]", "Ag2": "4 Cu at 2.69 Å and 8 Ag (4 at 2.85 and 4 at 2.92 Å)"}, "lowest_mixture_of_other_formulas": [{"formula": "Cu", "share_of_atoms": 0.571}, {"formula": "Ag", "share_of_atoms": 0.429}], "energy_above_that_mixture_meV_per_atom": 57}, "structure": {"cell": {"a": 2.848, "c": 24.095}, "sites": [["Cu", "4e", 0, 0, 0.1618], ["Cu", "4e", 0, 0, 0.2795], ["Ag", "2a", 0, 0, 0], ["Ag", "4e", 0, 0, 0.4124]], "relaxed_in": "r²SCAN", "before_relaxation": {"source": "a calculated one from the Open Quantum Materials Database", "space_group": "I4/mmm", "cell": {"a": 2.811, "c": 25.565}, "sites": [["Cu", "4e", 0, 0, 0.1602], ["Cu", "4e", 0, 0, 0.2799], ["Ag", "2a", 0, 0, 0], ["Ag", "4e", 0, 0, 0.4142]]}}, "notes_on_the_results": {"notes": ["No lower state came from starting with parallel spins."]}, "run_times": {"relaxation_and_ground_state": ["The learned potential PET-MAD, first guess at the structure, which DFT may not use (7 atoms): 11 s on 4 vCPUs (Intel Xeon).", "r²SCAN single point, 5 runs (7 atoms): from 4 s (288 k-points, spin-polarised, light settings) to 18 s (900 k-points) on 4 vCPUs, summing to 56 s.", "r²SCAN relaxation, 2 runs (7 atoms, 5 steps): 15 s (400 k-points) and 54 s (900 k-points) on 4 vCPUs.", "r²SCAN single point with band energies (7 atoms, 484 k-points, bands at 198 k-points): 35 s on 4 vCPUs (AMD EPYC).", "Together these used 11 vCPU-minutes."]}}